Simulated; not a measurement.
{"formula": "Ir2CrGa", "space_group": "I4/mmm", "property": "relaxed structure and formation energy", "method": {"name": "r²SCAN", "program": "our DFT code", "known_error": "On magnetic metals in our tests, it missed measured formation enthalpies by 0.08 eV per atom and volumes by 2% on average. Its competing phases and elements may have used any of our builds. Put on one zero, their energies agreed within 0.13 meV per atom in nine of ten, but about one magnetic run in fifty ended in another state."}, "notes": ["A learned potential took the relaxation's first steps, and DFT finished it. No distortion of lower symmetry was looked for, except any that an order of spins or orbitals brings, so the crystal may be unstable against one.", "The values with spin–orbit coupling rest on a further run, with no atom moved and the spins started along c. All the others leave it out. In our tests on six compounds, our DFT code and VASP differed by 0.01 eV per atom on average in the coupling's effect on the formation energy.", "The hull is built from a list of measured and predicted phases of these elements, in the same method. Most of those were relaxed by a learned potential and then loosely by DFT, which in a few left the potential's cell as it was.", "In our tests the cohesive energies of 22 transition metals missed by 0.4 eV per atom on average, and a compound carries its elements' errors in proportion.", "The states at the Fermi level are averaged over about 0.1 eV.", "r²SCAN puts the magnetic metals Cr, Fe and Co too low in energy beside many of their compounds, so one that has been made can seem unstable, most of all where that element is among its competing phases. In our tests, the formation energies of CoSb, Co₂P, Zr₂Co, HfCo₂, FeGe, FeSi and Cr₃Si lay about 0.1 to 0.2 eV per atom above measured ones, but those of Pt's alloys with Cr or Fe (CrPt₃, FePt, FePt₃ and Fe₃Pt) lay about as far below.", "r²SCAN can give a metal moments that are too large, or that the real one lacks, and can choose the wrong order."], "values": {"formation_energy_eV_per_atom": -0.404, "energy_above_hull_meV_per_atom": 0, "cohesive_energy_eV_per_atom": 5.55, "band_gap_eV": 0.0, "states_at_fermi_level_per_eV_per_atom": 0.28, "unenhanced_sommerfeld_coefficient_mJ_per_K2_per_mol_of_atoms": 0.66, "density_g_per_cm3": 15.3, "volume_Å3_per_atom": 13.73, "magnetic_order": "antiferromagnetic", "kind_of_order_is_decided_in_this_method": true, "net_moment_μB_per_formula_unit": 0.0, "formation_energy_with_spin_orbit_eV_per_atom": -0.386, "band_gap_with_spin_orbit_eV": 0.0, "states_at_fermi_level_with_spin_orbit_per_eV_per_atom": 0.29, "dimensions_of_bonding": 3, "is_polar": false, "nearest_neighbours_Å": {"Ir–Cr": 2.63, "Ir–Ga": 2.63}, "neighbours": {"Ir": "4 Cr at 2.63 Å, 4 Ga at 2.63 Å and 4 Ir at 2.84 Å [cuboctahedron]", "Cr": "8 Ir at 2.63 Å and 4 Ga at 2.84 Å [cuboctahedron]", "Ga": "8 Ir at 2.63 Å and 4 Cr at 2.84 Å [cuboctahedron]"}, "lowest_mixture_of_other_formulas": [{"formula": "CrIr", "space_group": "Pmma", "share_of_atoms": 0.4, "formation_energy_eV_per_atom": -0.249, "structure_is_by_analogy": true}, {"formula": "Ir3Ga5", "space_group": "P-4n2", "share_of_atoms": 0.4, "formation_energy_eV_per_atom": -0.517, "structure_is_from": "the Materials Project"}, {"formula": "CrIr3", "space_group": "Pm-3m", "share_of_atoms": 0.2, "formation_energy_eV_per_atom": -0.249, "structure_is_from": "the Materials Project"}], "energy_above_that_mixture_meV_per_atom": -47}, "structure": {"cell": {"a": 4.017, "c": 6.809}, "sites": [["Ir", "4d", 0, 0.5, 0.25], ["Cr", "2a", 0, 0, 0], ["Ga", "2b", 0, 0, 0.5]], "relaxed_in": "r²SCAN", "before_relaxation": {"source": "a calculated one from the Alexandria database", "space_group": "I4/mmm", "cell": {"a": 4.005, "c": 6.997}, "sites": [["Ir", "4d", 0, 0.5, 0.25], ["Cr", "2a", 0, 0, 0], ["Ga", "2b", 0, 0, 0.5]]}}, "notes_on_the_results": {"notes": ["The formation energy is relative to fcc Ir, antiferromagnetic bcc Cr and α-Ga.", "Another structure of this formula, one built by analogy with a form of Rh₂CrGa, in space group Fm-3m, lies 52 meV per atom above the crystal.", "It has no gap, as the valence and conduction bands overlap, by at least 0.39 eV.", "With spin–orbit coupling it has no gap, as the valence and conduction bands overlap by at least 0.28 eV. Without it there is none, as they overlap by at least 0.39 eV. The two overlaps come from different k-points, so a change in them needn't all be the coupling's."]}, "run_times": {"relaxation_and_ground_state": ["The learned potential PET-OMat, first guess at the structure, which DFT may not use (4 atoms): 11 s on 4 vCPUs (Intel Xeon).", "Our DFT code, r²SCAN single point, 9 runs: from 7 s (4 atoms, 200 k-points, spin-polarised) to 32 s (16 atoms, 200 k-points, spin-polarised, light settings) on 4 vCPUs (AMD EPYC), summing to 2.3 min.", "Our DFT code, r²SCAN single point, 4 runs (spin-polarised): from 12 s (8 atoms, 500 k-points, light settings) to 38 s (8 atoms, 2,304 k-points) on 16 vCPUs (AMD EPYC), summing to 1.7 min.", "Our DFT code, r²SCAN relaxation (4 atoms, 800 k-points, spin-polarised, 6 steps): 17 s on 4 vCPUs (AMD EPYC).", "Our DFT code, r²SCAN relaxation, 2 runs (spin-polarised, 4 steps): 10 s (8 atoms, 375 k-points) and 16 s (4 atoms, 3,888 k-points) on 16 vCPUs (AMD EPYC).", "Our DFT code, r²SCAN single point with band energies, 4 runs (16 atoms, 1,152 k-points, spin-polarised): from 36 s (bands at 11 k-points) to 70 s (bands at 338 k-points) on 16 vCPUs (AMD EPYC), summing to 3.3 min.", "Our DFT code, r²SCAN single point with density of states (16 atoms, 75 k-points, 600-point k-mesh for the density of states, spin-polarised): 14 s on 16 vCPUs (AMD EPYC).", "Our DFT code, r²SCAN+SOC single point with density of states (16 atoms, 75 k-points, 600-point k-mesh for the density of states): 37 s on 16 vCPUs (AMD EPYC).", "Our DFT code, r²SCAN+SOC single point with band energies (16 atoms, 75 k-points, bands at 10 k-points): 20 s on 16 vCPUs (AMD EPYC).", "Together these used 1.9 vCPU-hours."]}}